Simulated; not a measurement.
{"formula": "Sr2MgRhO6", "space_group": "I4/m", "property": "band gap", "method": {"name": "HSE06, without phonons or spin–orbit coupling", "program": "dft", "known_error": "In our one test on a magnet of a 4d or 5d metal HSE06's gap was about 2 eV wider than the measured one, and in 44 magnetic insulators of 3d metals it missed by 0.7 eV on average."}, "notes": ["Whether the gap is direct is judged in the zone of the magnetic cell, which is twice as large as the crystal's primitive cell and folds its bands.", "The remaining notes are on the crystal's structure and ground state.", "r²SCAN can choose the wrong magnetic order, or give one to a crystal that really has none."], "caution": "Some of these results are doubtful; see the notes after them.", "structure": {"cell": {"a": 5.534, "c": 7.922}, "sites": [["Sr", "4d", 0, 0.5, 0.25], ["Mg", "2a", 0, 0, 0], ["Rh", "2b", 0, 0, 0.5], ["O", "4e", 0, 0, 0.2576], ["O", "8h", 0.2241, 0.2914, 0]], "relaxed_in": "r²SCAN", "starting_structure": "a calculated one from the Alexandria database"}, "values": {"band_gap_eV": 1.01, "gap_type": "direct", "least_direct_gap_eV": 1.01}, "ground_state": {"method": "r²SCAN", "program": "dft", "energy_above_hull_meV_per_atom": 0, "band_gap_eV": 0.29, "magnetic_order": "antiferromagnetic"}, "notes_on_the_results": {"notes": ["HSE06 can hold up moments and open a false gap in a compound of a 4d or 5d metal that is really a metal, as many ruthenates and molybdates are.", "The remaining notes are on the crystal's structure and ground state.", "The ground state leaves out spin–orbit coupling, which is strong on Rh, and can change or remove the moments, and with them the order and any gap."]}, "run_times": {"this_property": ["HSE06 single point (20 atoms, 32 k-points, spin-polarised): 21 s on 16 vCPUs (AMD EPYC)."]}}